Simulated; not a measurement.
{"formula": "BiV3O9", "space_group": "C222_1", "property": "large polarons", "method": {"name": "r²SCAN, by Fröhlich's model and Feynman's solution of it, from the band masses, the Born charges and the vibrations at Γ", "program": "dft", "known_error": "In our tests on six simple semiconductors and halides, the electrons' coupling lay within 20% of the value that follows from measurements in five (listed by Devreese, arXiv:cond-mat/0004497) and was half of it in CuCl (whose measured phonon we took from memory), and holes, edges of d or f bands and compounds of Pb, Bi or Po weren't tested."}, "notes": ["The values leave out spin–orbit coupling.", "The remaining notes are on the crystal's structure and ground state.", "With spin–orbit coupling a gap in r²SCAN is usually too narrow, so it needn't be nearer the real one than the gap without."], "caution": "Some of these results are doubtful; see the notes after them.", "values": {"electron_frohlich_coupling": null, "electron_polaron_binding_meV": null, "electron_polaron_mass_m_e": null, "hole_frohlich_coupling": null, "hole_polaron_binding_meV": null, "hole_polaron_mass_m_e": null, "mean_longitudinal_polar_phonon_meV": null}, "structure": {"cell": {"a": 8.997, "b": 11.779, "c": 7.521}, "sites": [["Bi", "4a", 0.1235, 0, 0], ["V", "4a", 0.7429, 0, 0], ["V", "8c", 0.0279, 0.3239, 0.468], ["O", "4b", 0, 0.3719, 0.25], ["O", "8c", 0.0147, 0.186, 0.4767], ["O", "8c", 0.1265, 0.3884, 0.9262], ["O", "8c", 0.1513, 0.0259, 0.6783], ["O", "8c", 0.1939, 0.3729, 0.5366]], "relaxed_in": "r²SCAN", "starting_structure": "a calculated one from the Alexandria database"}, "ground_state": {"method": "r²SCAN", "program": "dft", "energy_above_hull_meV_per_atom": 45, "magnetic_order": "none"}, "notes_on_the_results": {"notes": ["A vibration at Γ is imaginary, at 44i cm⁻¹, so the crystal would distort. That vibration's kinetic energy is 40% Bi, 38% O and 23% V. The model can't be solved with that vibration. ε∞, which doesn't depend on the vibrations, is 4.41.", "The remaining notes are on the crystal's structure and ground state.", "Without spin–orbit coupling, a wide gap in r²SCAN of an oxide of Bi is typically within about 10% of the measured edge of absorption."]}, "run_times": {"this_property": ["r²SCAN DFPT Γ-point phonons, permittivity and Born charges with their ground state (26 atoms, 36 k-points, further k-points of its own for the field's response): 4.7 min on 4 vCPUs (AMD EPYC).", "r²SCAN single point with band energies, 2 runs (26 atoms, 3×3×3 k-mesh): 15 s (bands at 56 k-points) and 33 s (bands at 105 k-points) on 16 vCPUs (AMD EPYC).", "Together these used 31 vCPU-minutes."]}}